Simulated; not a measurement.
{"film": "amorphous Ga–Zn oxide (Ga:Zn = 2:1)", "defect": "one added H", "method": "Plane-wave PAW DFT in VASP 6.6.1, with the potentials In_d, Ga_d_GW, Zn, O and H, at 450 eV, in a periodic amorphous cell of about 72 metal atoms, made self-consistent at the one k-point (¼, ¼, ¼). Each run begins with a rough one in PBEsol, which in a charged cell gives a BRMIX warning, as it starts from neutral atoms. Every run is a single point at a structure that r²SCAN relaxed in our DFT code, in a cell that a learned potential had quenched. A defect's structure is a minimum from a search about one site. It needn't be the lowest there, nor its charge the stable one. The cell has one defect for about 100 O, and a uniform background cancels any charge. Its O are matched to the perfect film's by the least movement, which also names any vacant site, and a distance from the defect is from the nearest of that site and its H. r²SCAN and LAK are meta-GGAs, and HSE06 is a screened hybrid. A quadrupole coupling, as NMR sees it, is C_Q = eQV_zz/h, where V_zz is the largest principal value in size of the electric field gradient at the nucleus, with the atoms at rest and no spin. η is that tensor's asymmetry, from 0 to 1, and near 1 the sign of C_Q means little. Q is 2.85783 for ²H, −25.58 for ¹⁷O, 772 for ¹¹⁵In, 107 for ⁷¹Ga and 122 for ⁶⁷Zn, in mb (Pyykkö, Mol. Phys. 116, 1328, 2018), the last good to 8%. The cores are frozen, so their polarisation is left out. The atoms described are any H, any hydroxyl's O, the nearest metal to any H on metal and, where electrons are trapped, the nearby metal or pair of metals whose spheres gain most s electrons in r²SCAN. Beside an H, those must also match the metals that hold the electrons in our DFT code. If that leaves no O or no metal, the most changed one is added, which is that within 4 Å whose 1s level the defect moves most, up or down. In, Ga and Zn count as bonded to O within 2.65, 2.35 and 2.5 Å, and to H within 2.45, 2.2 and 2.25, and H to O within 1.3.", "film's_making": "The film is modelled by 8 cubic, periodic and stoichiometric cells of 168 atoms, with no surface and no hydrogen of their own. A learned potential cooled each from a melt, at 10 K/ps from 1,900 to 700 K, at no pressure. r²SCAN relaxed the cells to zero pressure, though a cube keeps a shear stress of about 1 GPa, and aged them: it put a vacancy (neutral, and +2) or a proton at each O, or a hydride beside each metal atom, relaxed, undid that and relaxed again, and kept any form that was over 0.04 eV lower with no O–O or metal–metal bond. A wider search can still find lower ones. A sputtered or ALD film isn't made so, and its structure may differ.", "known_errors": "Against PySCF's r²SCAN with all electrons in 11 small molecules, the gradients at In, Ga and Zn were on average 10 to 12% too small with the usual potentials, and 2 to 4% with semicore ones, which free the next s and p shells. With either they were about 4% too small at O, and 3% too large at H. In four cells of amorphous InGaZnO₄, semicore potentials raised In's by 10%, Ga's by 9% and Zn's by 4%. No value here is corrected for that. In five defects' cells with the usual potentials, a cutoff of 600 eV or four k-points moved an element's in r²SCAN by under 1% on average. No larger cell was tried, and no second code has repeated a film.", "lab_check": "Against seven measured couplings of Zn, Ga and O in crystalline oxides and hydroxides, r²SCAN's median miss was 20%, which misses our bar of 15%, LAK's 20% and HSE06's 18%. r²SCAN's were 20 to 26% too small at three Ga, 43% at the one Zn, and up to 17% too large at three O. With semicore potentials, which we tried afterwards, its median miss was 18%. We found none at In or H, or in a film.", "series": "Quadrupole couplings: added H atoms in amorphous Ga–Zn oxide (Ga:Zn = 2:1)", "cell": {"name": "cell 7, site 112", "atoms_with_no_defect": "Ga48 Zn24 O96", "side_Å": 12.9, "film's_density_g/cm³": 5.08}, "charge": "−1", "hydrogen_is": "H on metal", "atoms_within_4_Å_of_the_defect_or_described_below,_by_their_numbers_in_this_cell,_xyz_in_Å": "H 168: 0.00 0.00 0.00; Ga 8: -0.04 -1.48 -0.45; Zn 51: -1.80 0.67 0.98; O 106: -1.95 0.96 -0.93; Ga 6: -0.57 2.08 -1.54; O 107: -0.64 -2.54 0.95; O 95: 1.64 -2.00 -1.05; O 112: -1.20 -0.43 2.55; O 79: 1.00 1.48 -2.29; O 123: 1.75 -1.72 1.78; O 152: -0.99 -2.32 -1.88; Ga 41: 0.07 -1.76 2.64; O 165: 1.32 2.53 1.86; O 128: -0.25 3.41 -0.36; O 108: -1.67 2.38 1.88; Zn 52: 2.72 1.82 -1.62; Zn 65: 2.45 -2.95 0.49; Ga 38: -0.20 2.67 2.88; O 86: -3.62 0.12 1.58", "about_this_form": ["This form came from a search for H on metal, which usually isn't the lowest at this charge: in r²SCAN a hydroxyl beside a metal–metal bond is often lower."], "nuclei": [{"nucleus": "²H of atom 168", "is": "an H on metal", "neighbours_(and_how_many_O_each_metal_has)": "Ga at 1.54 Å (3 O), Zn at 2.16 Å (4 O); nearest O at 2.37 and 2.79 Å", "C_Q_MHz": {"r²SCAN": 0.08, "LAK": 0.083, "HSE06": 0.081}, "η": {"r²SCAN": 0.1, "LAK": 0.1, "HSE06": 0.11}}, {"nucleus": "¹⁷O of atom 106", "is": "the most changed O within 4 Å", "neighbours_(and_how_many_O_each_metal_has)": "Ga at 1.87 Å (4 O), Ga at 1.93 Å (5 O), Zn at 1.94 Å (4 O)", "from_the_defect_Å": 2.36, "in_the_perfect_film": "Ga at 1.81 Å (4 O), Ga at 1.86 Å (4 O), Zn at 1.91 Å (4 O)", "moved_from_there_Å": 1.53, "in_the_perfect_film_in_r²SCAN": {"C_Q_MHz": 5.42, "η": 0.67}, "C_Q_MHz": {"r²SCAN": 3.38, "LAK": 3.17, "HSE06": 3.53}, "η": {"r²SCAN": 0.37, "LAK": 0.37, "HSE06": 0.38}}, {"nucleus": "⁷¹Ga of atom 8", "is": "the nearest metal to an H on metal", "neighbours": "O at 1.85, 1.86 and 1.91 Å; H at 1.54 Å; nearest metal Zn at 3.04 Å", "from_the_defect_Å": 1.54, "in_the_perfect_film": "O at 1.81, 1.84, 1.85 and 1.90 Å; nearest metal Zn at 3.11 Å", "moved_from_there_Å": 0.16, "in_the_perfect_film_in_r²SCAN": {"C_Q_MHz": 15.8, "η": 0.56}, "C_Q_MHz": {"r²SCAN": 26.7, "LAK": 26.6, "HSE06": 27.1}, "η": {"r²SCAN": 0.97, "LAK": 0.97, "HSE06": 0.98}}], "other_atoms_within_4_Å": {"columns": "the atom (and its neighbours), its distance from the defect in Å, C_Q in MHz in the perfect film in r²SCAN, the same here in r²SCAN, LAK and HSE06, and η here in r²SCAN", "rows": ["Zn 51 (4 O and 1 H, was 4 O) 2.16 16.1 -18.1 -18.4 -18.6 0.89", "Ga 6 (4 O) 2.65 10.5 14.7 14.7 15.1 0.58", "O 107 (Ga3) 2.79 5.71 5.49 5.17 5.67 0.41", "O 95 (Ga2Zn) 2.79 5.04 5.11 4.75 5.26 0.53", "O 112 (Ga2Zn) 2.85 3.03 4.06 3.79 4.18 0.45", "O 79 (Ga2Zn) 2.90 4.59 4.71 4.47 4.85 0.54", "O 123 (Ga2Zn) 3.03 3.98 3.95 3.58 4.14 0.54", "O 152 (Ga3) 3.15 5.66 5.91 5.57 6.10 0.11", "Ga 41 (5 O) 3.17 -17.4 -14.5 -14.6 -15.0 0.82", "O 165 (Ga3) 3.40 3.95 4.11 3.80 4.24 0.18", "O 128 (Ga2Zn) 3.44 5.42 5.38 5.03 5.57 0.39", "O 108 (GaZn2, was GaZn3) 3.46 3.76 4.28 4.06 4.41 0.32", "Zn 52 (3 O, was 4 O) 3.65 48.6 49.1 49.7 49.9 0.72", "Zn 65 (4 O) 3.87 33.8 33.7 34.2 33.6 0.55", "Ga 38 (4 O) 3.93 12.3 16.8 16.7 17.4 0.66", "O 86 (Ga2Zn) 3.95 5.18 -4.99 -4.63 -5.23 0.85"]}, "run_times": ["r²SCAN ground state, with core levels and field gradients, in VASP, 2 runs (168 to 169 atoms): 568 to 736 s each on 16 vCPUs (AMD EPYC).", "LAK ground state, with core levels and field gradients, in VASP (169 atoms): 803 s on 16 vCPUs (AMD EPYC).", "HSE06 ground state, with core levels and field gradients, in VASP (169 atoms): 3,851 s on 16 vCPUs (AMD EPYC)."]}